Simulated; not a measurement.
{"formula": "CaIn3Bi4", "space_group": "C2/m", "property": "optical response and colour of a metal", "method": {"name": "r²SCAN+rVV10", "program": "dft", "known_error": "In our tests on 21 metals, its reflectance near 633 nm missed the measured one by 4 percentage points in the median, but by 19 to 28 in copper, TiN and AuAl₂, and in an earlier test by 38 in VN."}, "notes": ["The spectrum is that of independent particles, without local fields or spin–orbit coupling. The free electrons' damping isn't calculated, but taken as 0.1 eV. The transitions between bands are smeared by 0.1 eV, and their lifetimes, which would smooth peaks and dips, are left out.", "A reflectance is a flat surface's at normal incidence, and the colour is that of its mirror reflection in daylight. They and ε are means over polarisations. The film is free-standing and has that mean ε, and the sunlight is AM1.5G. The sphere is far smaller than the wavelength, and a value for a range is a mean over photon energy.", "The lowest plasmon is taken as the first energy at which ε₁ rises through zero with an ε₂ under 2, or under 5 if that zero is sharp. The strongest peak of energy loss can lie far higher. Over 8 eV ε₁ often grazes zero, so the plasmon can be many eV wide, and another zero could have counted. Its energy hasn't been tested against measurement."], "structure": {"cell": {"a": 11.103, "b": 4.735, "c": 9.865, "beta": 115.57}, "sites": [["Ca", "2a", 0, 0, 0], ["In", "2c", 0, 0, 0.5], ["In", "4i", 0.4972, 0, 0.2626], ["Bi", "4i", 0.245, 0, 0.3684], ["Bi", "4i", 0.2538, 0, 0.8818]], "relaxed_in": "r²SCAN+rVV10", "starting_structure": "a calculated one from the Alexandria database"}, "values": {"unscreened_plasma_energy_of_free_electrons_eV": 5.77, "least_unscreened_plasma_energy_over_polarisations_eV": 4.21, "polarisation_of_plasmon_and_onset": "in the direction in which the crystal conducts best", "lowest_plasmon_eV": 11.96, "interband_onset_eV": null, "reflectance_percent": {"450 nm": 73, "550 nm": 72, "633 nm": 71, "650 nm": 72}, "permittivity_at_633_nm": {"ε1": -16, "ε2": 28}, "interband_ε2": {"0.5 eV": 117, "0.75 eV": 73, "1 eV": 54, "1.25 eV": 47, "1.5 eV": 37, "2 eV": 27, "3 eV": 13, "5 eV": 4.1}, "plasmonic_quality_−ε1/ε2_at_633_nm": 0.58, "colour_CIELAB": {"L*": 88, "a*": 0, "b*": 0, "C*": 1}, "sunlight_absorbed_by_an_opaque_piece_percent": 25, "daylight_through_a_10_nm_film_percent": 14, "width_of_hyperbolic_range_eV": 0.0, "absorption_of_a_small_sphere_in_water_um2_per_um3": {"400 to 700 nm": 9.5, "700 to 1350 nm": 2.6}, "mean_interband_ε2_from_800_to_2500_nm": 61}, "ground_state": {"method": "r²SCAN+rVV10", "program": "dft", "energy_above_hull_meV_per_atom": 101, "magnetic_order": "none"}, "notes_on_the_results": {"notes": ["The free electrons' plasma energy is 5.77 eV (6.8 at 10° from c, 6.0 along b and 4.2 at 36° from a). The plasmon is given for light polarised in the direction in which the crystal conducts best. With the transitions between bands, the lowest plasmon lies at 11.96 eV, where that polarisation's ε₁ rises through zero and ε₂, with the free electrons' part, is 0.47.", "For light polarised in the direction in which the crystal conducts best, the ε₂ of the transitions between bands is already over 1 at 0.3 eV, the lowest energy that is looked at, so no onset is given. A clear window, in which it stays under 1 just above the plasmon, is looked for only where the plasmon lies under 5 eV.", "At 633 nm, depending on the polarisation, the reflectance runs from 66 to 75%, a contrast of 10 points by the unrounded values.", "The absorption of a small sphere of it in water has no strong, clear peak between 0.5 and 5 eV, but rises to 90 μm² per μm³ by 5 eV. The sphere's plasmon needs ε₁ near −3.5 and a small ε₂.", "From 0.77 eV to 1.29 eV, ε₁ is negative for one polarisation and positive for another. But to count as hyperbolic it has to be larger in size than ε₂ in both, and no such range is 0.05 eV wide. Within that stretch it comes nearest at 0.98 eV, where ε is −52 + 53i at 15° from c and 4.9 + 55i at 41° from a."]}, "run_times": {"this_property": ["r²SCAN+rVV10 single point with independent-particle optics (8 atoms, 288 k-points, 144-point k-mesh for the optics, 125 bands, k·p interpolation between the k-points): 37 s on 16 vCPUs (AMD EPYC)."]}}